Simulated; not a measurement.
{"formula": "LaY3Al2", "space_group": "Pmc2_1", "property": "orbital make-up of the electronic states", "method": {"name": "r²SCAN, with Löwdin's projections of the states", "program": "our DFT code", "known_error": "In our tests on 61 crystals, our DFT code and VASP agreed within 0.05 eV on a centre and 1 point on a share nine times in ten, but another choice of orbitals often changes a share by 10 to 60% of itself, and typically moves a centre by 0.1 eV, or by 0.3 for an early metal's d and 0.7 for a metal's p."}, "notes": ["Our DFT code projects the states on free atoms' orbitals, made orthogonal by Löwdin's method, and our own script averages over energy, so counts and shares are approximate.", "A shell's centre is the mean energy of the middle 80% of its filled states, over all its element's atoms, and its marks are the means around their 10% and 90% points. Its count includes its share of the bonds, so a formally empty shell has one too.", "Energies are from the Fermi level, and states are counted down to −12 eV, or −17 for La 5d, Y 4d and Al 3p. A shell may have gaps between its marks, so its centre is a mean and needn't be a level. Weight in a distant band can pull a mark far out, and the centre too.", "Densities of states are of both spins, and are converged to about 5%, except beside narrow peaks and in dips. Those at the Fermi level are averaged over about 0.1 eV, so beside a steep edge they take in its tail.", "The rest of the states lies in shells that aren't named, such as most elements' outer s, or in no orbital, as between the atoms. Most metals' empty p shells aren't projected on, so their neighbours' counts and shares take in part of that weight.", "The d shells of La and Y are wide enough to take in part of the neighbours' states, so their weight in the filled states and at the Fermi level can be too high.", "The f shell of La is empty in the free atom, so its count is mixed in from other states, and its weight in the filled states and at the Fermi level depends much on the projection."], "values": {"filled_shells": {"La 5d": {"electrons_per_atom": 2.5, "centre_eV": -1.34, "lower_mark_eV": -4.0, "upper_mark_eV": -0.2}, "La 4f": {"electrons_per_atom": 0.1, "centre_eV": -0.82, "lower_mark_eV": -2.5, "upper_mark_eV": -0.1}, "Y 4d": {"electrons_per_atom": 2.0, "centre_eV": -1.39, "lower_mark_eV": -4.1, "upper_mark_eV": -0.2}, "Al 3p": {"electrons_per_atom": 2.4, "centre_eV": -1.54, "lower_mark_eV": -3.0, "upper_mark_eV": -0.5}}, "states_at_the_fermi_level_per_eV_per_atom": 0.84, "mean_states_per_eV_per_atom_in_ranges_from_the_fermi_level": {"−1.5 to 0 eV": 0.93, "−0.3 to 0 eV": 0.92, "0 to 0.3 eV": 0.94, "0 to 1.5 eV": 0.99}, "shares_at_the_fermi_level_percent": {"Y 4d": 50, "La 5d": 26, "Al 3p": 14, "La 4f": 2, "the rest": 8}, "states_at_the_fermi_level_per_eV_per_atom_of_its_element": {"La 5d": 1.29, "La 4f": 0.12, "Y 4d": 0.84, "Al 3p": 0.36}}, "structure": {"cell": {"a": 5.169, "b": 9.753, "c": 6.607}, "sites": [["La", "2a", 0, 0.0437, 0], ["Y", "2a", 0, 0.3261, 0.3565], ["Y", "2b", 0.5, 0.1861, 0.7223], ["Y", "2b", 0.5, 0.4524, 0.0722], ["Al", "2a", 0, 0.3609, 0.8303], ["Al", "2b", 0.5, 0.1482, 0.2527]], "relaxed_in": "r²SCAN", "starting_structure": "a calculated one from the Alexandria database"}, "ground_state": {"method": "r²SCAN", "program": "our DFT code", "energy_above_hull_meV_per_atom": 26, "magnetic_order": "none"}, "notes_on_the_results": {"notes": ["Within 1.5 eV of the Fermi level the density of states, per eV and atom and averaged over about 0.1 eV, is highest (1.23) at +1.10 eV. Within 1.5 eV of the Fermi level it is lowest (0.64) at −0.40 eV."]}, "run_times": {"this_property": ["Our DFT code, r²SCAN single point with density of states (12 atoms, 168 k-points, 910-point k-mesh for the density of states): 62 s on 16 vCPUs (AMD EPYC)."]}}